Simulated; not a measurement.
{"property": "formation energy and charge levels of a defect in a 2D semiconductor or insulator", "host": "monolayer h-BN (honeycomb)", "formula": "BN", "defect": "the atoms of SiH on a site of N", "symbol": "SiH_N", "series": ["Groups on a site of N, in monolayer h-BN, with what is put in changing", "Monolayers with SiH on the site of an anion, with the host changing"], "method": "Plane-wave PAW DFT in our DFT code, on a free-standing monolayer that repeats only in its plane, with no symmetry and no vibrations. r²SCAN+rVV10 made 91 rough relaxations in a cell of 50 sites at one k-point, from different sites, remade bonds, random moves and net spins, and from the lowest neutral shapes among 120 relaxations in a learned potential. The search had no starts from the learned potential PET-MAD. In 3,051 other cases its starts gave a neutral form over 0.1 eV (4% of a typical gap) below the other first starts' in 1.0%, and such a form of another defect in 2.4%. That test covered only neutral states. r²SCAN+rVV10 relaxed the lowest few at each charge in the main cell of 162 sites at Γ, and HSE06, which has no dispersion here, relaxed the lowest few of those, and each charge's shape at the next. r²SCAN+rVV10 also tried HSE06's lowest. rev-vdW-DF2 relaxed only r²SCAN+rVV10's lowest, or failing that HSE06's. Each of these three functionals has its own lattice, which is held. Forces were brought under 0.025 eV/Å. The charges from −2 to +2 were tried. The screened hybrid is a single point on HSE06's structure. It is r²SCAN with a share of exact exchange that follows the sheet's calculated screening, from 18% at short range to 100% at long range. Spin–orbit coupling is only in the values that name it, which are single points with any moment along the normal. Each listed charge's lowest state in the main cell was tested by our DFT code's search for lower electronic states. A charged cell is corrected to a lone defect by our own form of the dielectric-slab correction (after Komsa and others, Phys. Rev. X 4, 031044), with r²SCAN+rVV10's static polarisabilities and the far atoms' potentials.", "lab_check_and_known_error": "This kind missed its lab check for levels, sites and ionisation energies, and passed it for the type of doping. The levels were measured by tunnelling in Mo and W dichalcogenides on substrates, while these sheets are free, and are themselves uncertain by 0.1 to 0.35 eV. With spin–orbit shifts added, HSE06's one-electron levels missed 21 measured depths by 0.30 eV on average (14% of the gap, against a mark of 10%), mostly by being shallower, and ordered 87% of clearly different pairs rightly. Its charge transition levels missed 12 by 0.29 eV (15%), the screened hybrid's by 0.27 (14%), and both ordered only 55% rightly. HSE06 had the measured type of doping in 24 of 26 cases, and the site, shape or spin in 10 of 14, some of them measured on thicker crystals, and two hosts' ionisation energies missed by 3% on average. Before doubtful measurements were set aside those were 25 of 29, 10 of 15 and, for three hosts, 6%. No formation energy was checked against a measurement. In r²SCAN+rVV10, and mostly in Mo and W dichalcogenides, a cell about twice as large moved formation energies and levels by 0.02 eV on average (under 1% of the mean energy or gap), though a shallow carrier's can move by 0.2. In that functional VASP repeated 49 formation energies to 0.02 eV on average (0.7% of their mean size), and 99 levels to under 0.01 eV (0.3% of the gap). In 59 cases from across this kind, a search with three times the starts found an HSE06 state that was over 0.1 eV lower (4% of a typical gap) at 10 of 195 charges, by up to 0.85 eV, though at none in a Mo or W dichalcogenide.", "definitions": "A defect counts as named while its guests stay near their sites and no other atom leaves its own by most of a bond. Other defects of the same atoms, such as swaps, weren't searched in full. Charge transition levels are thermodynamic, between the lowest shapes and spins found at each charge, and include the weakly screened energy of charging a sheet in vacuum. Of the band gaps, only the screened hybrid's and G₀W₀'s have that energy too, so a level just beyond another method's edge (a negative depth) can be inside a free sheet's gap. The screened hybrid's depths can be a few tenths of an eV too large, as its gap is mostly wider than G₀W₀'s and lacks spin–orbit coupling. A substrate or a dielectric would narrow the gap, and make donors and acceptors shallower. A carrier spreads over the cell if its mean weight on the outer half of the atoms is over 60% of that on all. A charge that is only such a carrier isn't counted, and a method that doesn't hold a charge has no value for its levels. A defect that is positive at mid-gap acts as a donor, and one that is negative as an acceptor, while a neutral one may still be a deep trap. There two charges are given where a level lies within 0.1 eV, and a neutral defect's spread carrier counts as given up. The screening length is 2π times the in-plane polarisability. One-electron levels are Kohn–Sham eigenvalues above that method's valence band, aligned by the far atoms with no charge correction. They're among the ten bands on either side of the last filled one, less those that spread over the cell. Without spin or spin–orbit coupling each holds two electrons. HSE06's solid reservoirs have r²SCAN+rVV10's cells, which are scaled to its own minimum unless they hold layers, chains or molecules. In a limit that is rich in one of the host's elements, the monolayer sets the other's, and no further compound is considered. A method in which the monolayer is unstable against its elements has no such limits. Heights count from the bent sheet, and nearest atoms are in Å from the defect's middle, with z along the normal. Moments are Hirshfeld's. A small v is a vacancy.", "notes": ["The bottom of this sheet's conduction band is a weakly bound state near the vacuum level, so depths from it are less sure.", "SiH_N(+1) bends or strains the whole cell, so its energy depends on the cell's size.", "SiH_N(-1) bends or strains the whole cell, so its energy depends on the cell's size.", "In HSE06 the level to the charge +2 lies well inside the valence band, and isn't listed.", "At the charge -2, HSE06 didn't hold a further electron at the defect."], "host_values": {"lattice_constants_Å": {"HSE06": [2.495], "r²SCAN+rVV10": [2.499], "rev-vdW-DF2": [2.509]}, "bonds_in_HSE06_Å": {"B–N": [1.44]}, "band_gap_eV": {"HSE06": 5.67, "screened hybrid": 7.72, "r²SCAN+rVV10": 5.21, "rev-vdW-DF2": 4.36, "r²SCAN+rVV10 with spin–orbit coupling": 5.21, "G₀W₀ from r²SCAN, on HSE06's structure": 7.34}, "valence_band_from_the_vacuum_eV": {"HSE06": -6.57, "screened hybrid": -7.85, "r²SCAN+rVV10": -6.04, "rev-vdW-DF2": -5.97, "r²SCAN+rVV10 with spin–orbit coupling": -6.04}, "static_screening_length_in_r²SCAN+rVV10_Å": 8.6, "formation_energy_eV_per_formula_unit": {"HSE06": -2.67, "r²SCAN+rVV10": -2.69, "rev-vdW-DF2": -2.55}}, "formation_energy_when_neutral_eV": {"caution": "Some of these results are doubtful; see the notes after them.", "from diamond-structure Si, H₂ gas and N₂ gas": {"HSE06": 6.39, "r²SCAN+rVV10": 6.52, "rev-vdW-DF2": 6.21}, "on the two limits": "They are lower bounds, since a guest's own compounds with the host's elements may form first, which can raise them by several eV.", "B-rich, with Si from diamond-structure Si and H from H₂ gas": {"HSE06": 3.72, "r²SCAN+rVV10": 3.83, "rev-vdW-DF2": 3.66}, "N-rich, with Si from diamond-structure Si and H from H₂ gas": {"HSE06": 6.39, "r²SCAN+rVV10": 6.52, "rev-vdW-DF2": 6.21}, "notes_on_the_results": {"caution": ["The defect bends or strains the whole cell, so its energies depend on the cell's size, and a substrate would change them."]}}, "charge_with_the_Fermi_level_at_mid_gap": {"HSE06": "0", "screened hybrid": "0", "r²SCAN+rVV10": "0", "rev-vdW-DF2": "0"}, "charges_stable_within_the_gap": {"HSE06": [0, -1], "screened hybrid": [1, 0, -1]}, "charge_transition_levels": [{"transition": "(+1/0)", "from_the_vacuum_eV": {"HSE06": -6.6, "screened hybrid": -6.66, "r²SCAN+rVV10": -6.43, "rev-vdW-DF2": -6.52, "r²SCAN+rVV10 with spin–orbit coupling": -6.43}, "above_the_valence_band_eV": {"HSE06": -0.04, "screened hybrid": 1.18, "r²SCAN+rVV10": -0.39, "rev-vdW-DF2": -0.55, "r²SCAN+rVV10 with spin–orbit coupling": -0.39}, "below_the_conduction_band_eV": {"HSE06": 5.7, "screened hybrid": 6.54, "r²SCAN+rVV10": 5.59, "rev-vdW-DF2": 4.91, "r²SCAN+rVV10 with spin–orbit coupling": 5.59}}, {"transition": "(0/-1)", "from_the_vacuum_eV": {"HSE06": -1.43, "screened hybrid": -1.46, "r²SCAN+rVV10": -1.56, "rev-vdW-DF2": -1.8, "r²SCAN+rVV10 with spin–orbit coupling": -1.55}, "above_the_valence_band_eV": {"HSE06": 5.13, "screened hybrid": 6.39, "r²SCAN+rVV10": 4.49, "rev-vdW-DF2": 4.17, "r²SCAN+rVV10 with spin–orbit coupling": 4.49}, "below_the_conduction_band_eV": {"HSE06": 0.53, "screened hybrid": 1.33, "r²SCAN+rVV10": 0.72, "rev-vdW-DF2": 0.19, "r²SCAN+rVV10 with spin–orbit coupling": 0.72}}], "agreement_of_the_methods": "HSE06, r²SCAN+rVV10 and rev-vdW-DF2 agree on the sign of the formation energy from the elements, and span 0.31 eV, or 5% of the largest. HSE06, screened hybrid, r²SCAN+rVV10 and rev-vdW-DF2 agree on its charge at mid-gap. From the vacuum, the 4 functionals' (+1/0) levels span 0.23 eV, or 4% of HSE06's gap. From the vacuum, the 4 functionals' (0/-1) levels span 0.37 eV, or 7% of HSE06's gap.", "states": [{"charge": 1, "method": "HSE06", "net_spin_μB": 1, "structure": "One Si lies 1.36 Å along the normal from a site of N, with 1 H at 1.48 Å and 3 B at 1.95 and 2.05 (×2) Å. One H lies 2.82 Å from the sheet's middle plane, leaning from its nearest atom, with 1 Si at 1.48 Å. The sheet bends by 0.9 Å across the cell.", "largest_moments_μB": ["Si 0.35", "B 0.14", "B 0.14", "N 0.08", "N 0.08"], "Bader_charges_e": ["Si +2.07", "H -0.61"], "one_electron_levels_in_the_gap_eV": {"HSE06": ["3.26: up, empty, 61% on B, 18% on N, 11% on Si, 10% on H", "5.11: up, empty, 65% on B, 20% on N, 7% on H, 7% on Si", "5.23: up, empty, 56% on B, 17% on N, 16% on H, 11% on Si", "5.53: up, empty, 66% on B, 23% on N, 7% on Si", "5.62: up, empty, 62% on B, 23% on N, 9% on H, 6% on Si", "5.66: up, empty, 49% on B, 44% on N, 6% on H", "0.97: down, empty, 41% on B, 28% on Si, 26% on N, 5% on H", "3.46: down, empty, 63% on B, 18% on N, 10% on Si, 9% on H", "5.14: down, empty, 66% on B, 20% on N, 7% on H, 7% on Si", "5.53: down, empty, 73% on B, 21% on N", "5.66 (×3): down, empty, 57% on B, 30% on N, 8% on H"], "r²SCAN+rVV10 with spin–orbit coupling": ["0.28: empty", "2.51: empty", "2.70: empty", "4.38: empty", "4.42: empty", "4.47: empty", "4.79: empty", "4.82: empty", "4.90: empty", "4.94: empty", "4.98: empty", "5.06: empty", "5.09: empty", "5.17 (×2): empty", "5.20: empty"]}, "charge_correction_eV": 0.91, "nearest_atoms": ["Si 0.11 0.07 2.13", "H -0.21 -0.12 3.56", "B -1.36 0.83 0.91", "B 0.04 -1.59 0.91", "B 1.60 0.92 1.20", "N -1.16 2.22 0.69", "N 1.34 -2.11 0.69", "N -2.46 0.04 0.57", "N -1.19 -2.15 0.57", "N 1.42 2.27 0.77", "N 2.68 0.09 0.77", "B 0.13 2.95 0.66", "B 2.62 -1.36 0.67", "B -2.45 -1.41 0.49"]}, {"charge": 0, "method": "HSE06", "net_spin_μB": 0, "structure": "One Si lies 1.33 Å along the normal from a site of N, with 1 H at 1.48 Å and 3 B at 1.97 Å. One H lies 2.82 Å from the sheet's middle plane, in line with a site of N along the normal, with 1 Si at 1.48 Å. The sheet bends by 1.0 Å across the cell.", "Bader_charges_e": ["Si +2.35", "H -0.65"], "one_electron_levels_in_the_gap_eV": {"HSE06": ["0.43 (×2): filled, 43% on B, 30% on N, 24% on Si", "4.50: empty, 67% on B, 16% on N, 9% on H, 9% on Si"], "r²SCAN+rVV10 with spin–orbit coupling": ["0.44 (×4): filled", "3.68 (×2): empty"]}, "nearest_atoms": ["Si 0.00 0.00 2.27", "H 0.00 0.00 3.75", "B 1.45 0.84 1.24", "B 0.00 -1.68 1.24", "B -1.45 0.84 1.24", "N 2.56 0.02 0.81", "N -1.29 2.21 0.81", "N 1.26 -2.22 0.81", "N 1.29 2.21 0.81", "N -2.56 0.02 0.81", "N -1.27 -2.22 0.81", "B 2.50 -1.45 0.73", "B 0.00 2.89 0.73", "B -2.51 -1.45 0.73"], "next_states_found": [{"higher_by_eV": {"HSE06": 1.17}, "net_spin_μB": 0, "structure": "One Si lies 1.67 Å along the normal and 0.15 Å sideways from a site of N, with 2 B at 2.01 Å. From it, that site's other neighbours are 1 B at 2.69 Å. One H lies 1.31 Å along the normal and 0.59 Å sideways from a site of N, with 1 B at 1.20 Å. The sheet bends by 0.5 Å across the cell."}]}, {"charge": -1, "method": "HSE06", "net_spin_μB": 1, "structure": "One Si lies 1.45 Å along the normal from a site of N, with 1 H at 1.53 Å and 3 B at 1.96 Å. One H lies 2.97 Å from the sheet's middle plane, in line with a site of N along the normal, with 1 Si at 1.53 Å. The sheet bends by 0.9 Å across the cell.", "largest_moments_μB": ["B 0.15", "B 0.15", "B 0.15", "Si 0.15", "H 0.10"], "Bader_charges_e": ["Si +2.28", "H -0.70"], "one_electron_levels_in_the_gap_eV": {"HSE06": ["0.45: up, filled, 85% on N, 15% on B", "1.58 (×2): up, filled, 45% on B, 27% on N, 25% on Si", "4.39: up, filled, 65% on B, 15% on N, 11% on H, 9% on Si", "0.45: down, filled, 85% on N, 14% on B", "1.72 (×2): down, filled, 46% on B, 26% on Si, 24% on N", "5.58: down, empty, 68% on B, 14% on N, 10% on H, 8% on Si"], "r²SCAN+rVV10 with spin–orbit coupling": ["0.46 (×2): filled", "1.53 (×2): filled", "1.66 (×2): filled", "3.95: filled", "4.81: empty"]}, "charge_correction_eV": 0.95, "nearest_atoms": ["Si 0.00 0.00 2.30", "H 0.00 0.00 3.83", "B 0.00 -1.60 1.17", "B -1.38 0.80 1.17", "B 1.38 0.80 1.17", "N -1.27 2.19 0.71", "N 1.26 -2.20 0.71", "N 2.54 0.01 0.71", "N 1.27 2.19 0.71", "N -1.26 -2.20 0.71", "N -2.54 0.01 0.71", "B 2.49 -1.44 0.62", "B 0.00 2.88 0.62", "B -2.49 -1.44 0.61"], "next_states_found": [{"higher_by_eV": {"HSE06": 0.27}, "net_spin_μB": 1, "structure": "One Si lies 1.68 Å along the normal and 0.15 Å sideways from a site of N, with 2 B at 1.99 Å. From it, that site's other neighbours are 1 B at 2.49 Å. One H lies 1.27 Å along the normal and 0.54 Å sideways from a site of N, with 1 B at 1.21 Å. The sheet bends by 0.6 Å across the cell."}]}], "lowest_neutral_shapes_of_the_search": [{"method": "r²SCAN+rVV10, roughly, in the small cell", "above_the_lowest_eV": 0.0, "net_spin_μB": 0, "structure": "One Si lies 1.35 Å along the normal from a site of N, with 1 H at 1.48 Å and 3 B at 1.97 Å. One H lies 2.83 Å from the sheet's middle plane, in line with a site of N along the normal, with 1 Si at 1.48 Å. The sheet bends by 0.6 Å across the cell."}, {"method": "r²SCAN+rVV10, roughly, in the small cell", "above_the_lowest_eV": 0.36, "net_spin_μB": 0, "structure": "One Si lies 1.53 Å along the normal and 0.19 Å sideways from a site of N, with 1 H at 1.53 Å and 3 B at 1.97 (×2) and 2.19 Å. One H lies 1.73 Å along the normal and 1.34 Å sideways from a site of N, with 1 Si at 1.53 Å. The sheet bends by 0.5 Å across the cell."}, {"method": "r²SCAN+rVV10, roughly, in the small cell", "above_the_lowest_eV": 0.76, "net_spin_μB": 0, "structure": "One Si lies 1.40 Å along the normal from a site of N, with 1 H at 1.59 Å and 3 B at 1.99 Å. One H lies 0.16 Å along the normal and 0.24 Å sideways from a site of N, with 1 Si at 1.59 Å. The sheet bends by 0.6 Å across the cell."}, {"method": "r²SCAN+rVV10, roughly, in the small cell", "above_the_lowest_eV": 1.03, "net_spin_μB": 0, "structure": "One Si lies 1.67 Å along the normal and 0.14 Å sideways from a site of N, with 2 B at 2.01 Å. From it, that site's other neighbours are 1 B at 2.69 Å. One H lies 1.34 Å along the normal and 0.61 Å sideways from a site of N, with 1 B at 1.20 Å. The sheet bends by 0.4 Å across the cell."}], "run_times": ["r²SCAN+rVV10 single point in our DFT code (50 atoms): 9 s on 4 vCPUs (AMD EPYC).", "r²SCAN+rVV10 rough relaxations of the search, up to eight in turn, in our DFT code, 19 runs (51 atoms): 26 to 1,536 s each on 4 vCPUs (AMD EPYC 9755).", "relaxations with a learned potential, and not DFT (51 atoms): 15 s on one shared H100.", "r²SCAN+rVV10 single point in our DFT code, 5 runs (162 to 163 atoms): 28 to 199 s each on 16 vCPUs (AMD EPYC, AMD EPYC 9755).", "r²SCAN+rVV10 relaxation in our DFT code, 9 runs (163 atoms): 156 to 674 s each on 16 vCPUs (AMD EPYC 9755, Intel Xeon 6975P-C).", "HSE06 single point in our DFT code (162 atoms): 16 s on one H200.", "HSE06 relaxation in our DFT code, 9 runs (163 atoms): 16 to 39 s each on one H100.", "HSE06 search for a lower electronic state in our DFT code, 4 runs (163 atoms): 31 to 40 s each on one H100.", "screened hybrid single point in our DFT code (162 atoms): 33 s on one H200.", "screened hybrid single point with a search for a lower electronic state in our DFT code, 4 runs (163 atoms): 36 to 89 s each on one H100.", "rev-vdW-DF2 single point in our DFT code (162 atoms): 27 s on 16 vCPUs (AMD EPYC).", "rev-vdW-DF2 relaxation with a search for a lower electronic state in our DFT code, 4 runs (163 atoms): 158 to 727 s each on 16 vCPUs (AMD EPYC 9755).", "r²SCAN+rVV10 search for a lower electronic state in our DFT code, 3 runs (163 atoms): 202 to 327 s each on 16 vCPUs (AMD EPYC 9755).", "r²SCAN+rVV10 spin–orbit single point in our DFT code (162 atoms): 14 s on one H200.", "r²SCAN+rVV10 spin–orbit single point with a search for a lower electronic state in our DFT code, 3 runs (163 atoms): 12 to 27 s each on one H100."]}